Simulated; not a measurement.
{"formula": "SrCa2Te3", "space_group": "Immm", "property": "point defect", "of": {"defect": "interstitial H"}, "method": {"name": "HSE06 supercell at one k-point, with the atoms held where r²SCAN+rVV10 left them after a search in PBEsol, and corrected for its size", "program": "VASP 6.6.1, with our DFT code for the band gap and the permittivities, and pydefect 0.10.1 for the correction", "known_error": "Hydrogen's levels were 0.09 eV from measured ones on average in eight semiconductors."}, "notes": ["Charges from +1 to −1 were calculated, in a supercell of 48 atoms whose images lie 11.2 Å apart. There, at one mean-value k-point, away from Γ, VASP relaxed twelve defect structures with PBEsol, and then, with r²SCAN+rVV10, the best at each charge that the defect held. A relaxation stops, often at its first step in the second functional, once it is predicted to gain under 4 meV more in the first or 8 meV in the second, and that gain is counted. One that runs out of steps may have up to 50 meV left. The size correction (after Kumagai and Oba) uses a static permittivity of 11.0 to 11.6 by axis.", "Only its likeliest places were calculated, so a lower one may have been missed. Only the nearest neighbours are listed, so longer bonds may be left out.", "The remaining notes are on the crystal's structure and ground state.", "The gap in r²SCAN+rVV10 is typically 20 to 30% too narrow, by our tests.", "With spin–orbit coupling a gap in r²SCAN+rVV10 is usually too narrow, so it needn't be nearer the real one than the gap without."], "values": {"host_band_gap_eV": 2.33, "stable_charges": [1, -1], "transition_levels": [{"charges": "+1/-1", "above_valence_band_eV": 1.1, "below_conduction_band_eV": 1.22}]}, "structure": {"cell": {"a": 4.561, "b": 6.472, "c": 13.688}, "sites": [["Sr", "2a", 0, 0, 0], ["Ca", "4i", 0, 0, 0.3345], ["Te", "2d", 0.5, 0, 0.5], ["Te", "4j", 0.5, 0, 0.1738]], "relaxed_in": "r²SCAN+rVV10", "starting_structure": "a calculated one from the Alexandria database"}, "ground_state": {"method": "r²SCAN+rVV10", "program": "our DFT code", "energy_above_hull_meV_per_atom": 11, "magnetic_order": "none"}, "notes_on_the_results": {"notes": ["VASP then ran HSE06 on four of the defect's structures and on the perfect cell, with the atoms held. Those are the states that were stable in r²SCAN or might become so, and the hybrid hasn't tested any other charge. The valence-band top is the perfect cell's highest level, moved by r²SCAN's step from its k-point to the true top, and the gap of 2.3 eV is HSE06's by our DFT code. These values leave out spin–orbit coupling, which narrows the ground state's gap by 0.27 eV.", "As the Fermi level rises through the gap, the defect's charge goes from +1 to −1. (+1/−1) lies 1.10 eV above the valence-band top and 1.22 eV below the conduction-band bottom. It takes more than one electron at once (negative U), and there the charge 0 lies 0.40 eV higher.", "Counting from the valence-band top, the study from r²SCAN+rVV10's energies, in the same gap, has (+1/−1) at 1.05 eV.", "At a charge of +1, it has 2 Te at 1.88 to 2.29 Å. At a charge of −1, it has 2 Ca at 2.40 Å and 2 Sr at 2.55 Å."]}, "run_times": {"this_property": ["Our DFT code, r²SCAN single point, 2 runs (6 atoms): 6 s (48 k-points) and 11 s (192 k-points) on 4 vCPUs (AMD EPYC).", "Our DFT code, r²SCAN single point with band energies, 3 runs (6 atoms, 48 k-points): from 11 s (bands at 18 k-points) to 15 s (bands at 38 k-points) on 4 vCPUs (AMD EPYC), summing to 39 s.", "Our DFT code, HSE06 single point with band energies (6 atoms, 48 k-points, bands at 2 k-points): 47 s on 16 vCPUs (Intel Xeon).", "Our DFT code, r²SCAN single point with band energies (6 atoms, 135 k-points, bands at 4 k-points): 7 s on 4 vCPUs (Intel Xeon).", "Our DFT code, r²SCAN DFPT Γ-point phonons, permittivity and Born charges with their ground state (6 atoms, 72 k-points, further k-points of its own for the field's response): 32 s on 16 vCPUs (Intel Xeon).", "pydefect, finite-size charge corrections, 22 runs: 1 to 3 s each on 4 vCPUs (AMD EPYC), summing to 49 s.", "Its runs, timed or not, include those on the perfect crystal, and the semilocal search for the defect's structures."]}}